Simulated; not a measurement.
{"formula": "MgZn2O3", "space_group": "Imm2", "property": "point defect", "of": {"defect": "interstitial Mg"}, "method": {"name": "r²SCAN supercell at one k-point, searched from several starting structures in PBEsol, corrected for its size, and set against HSE06's band edges", "program": "VASP 6.6.1, with our DFT code for the band edges and the permittivity, and pydefect 0.10.1 for the correction"}, "notes": ["Charges from +2 to 0 were calculated, in a supercell of 54 atoms whose images lie 9.6 Å apart. There, at one mean-value k-point, away from Γ, VASP relaxed six defect structures with PBEsol, and then, with r²SCAN, the best at each charge that the defect held. A relaxation stops, often at its first step in the second functional, once it is predicted to gain under 4 meV more in the first or 8 meV in the second, and that gain is counted. One that runs out of steps may have up to 50 meV left. The size correction (after Kumagai and Oba) uses a static permittivity of 7.5 to 7.8 by axis.", "The remaining notes are on the crystal's structure and ground state.", "The gap of an oxide of Zn, Cd, In or tetravalent Sn in r²SCAN is often half the real one."], "caution": "Some of these results are doubtful; see the notes after them.", "values": {"host_band_gap_eV": 3.21, "stable_charges": [2, 1], "further_charges_may_be_stable": true, "transition_levels": [{"charges": "+2/+1", "above_valence_band_eV": null, "below_conduction_band_eV": null}], "formation_energy_with_fermi_level_at_valence_band_top_eV": {"+2": -1.46, "+1": null}, "formation_energy_with_fermi_level_in_mid_gap_eV": 1.75, "growth_for_these_energies": {"favours_the_defect": "most", "chemical_potentials_from_elements_at_0_K_eV": {"Mg": -2.67}, "in_equilibrium_with": ["the phases into which the crystal would decompose, in its place", "elemental Zn", "solid MgO from the Materials Project", "solid ZnO from the Materials Project"]}, "opposite_growth": {"chemical_potentials_from_elements_at_0_K_eV": {"Mg": -4.85}, "in_equilibrium_with": ["the phases into which the crystal would decompose, in its place", "O₂ gas at 1000 K and 1 bar", "solid MgO from the Materials Project"], "adds_to_formation_energy_eV": 2.17}}, "structure": {"cell": {"a": 3.231, "b": 9.662, "c": 4.536}, "sites": [["Mg", "2a", 0, 0, 0], ["Zn", "4d", 0, 0.3333, 0.9961], ["O", "2b", 0, 0.5, 0.7443], ["O", "4d", 0, 0.1656, 0.7481]], "relaxed_in": "r²SCAN", "starting_structure": "a calculated one from the Alexandria database"}, "ground_state": {"method": "r²SCAN", "program": "our DFT code", "energy_above_hull_meV_per_atom": 47, "magnetic_order": "none"}, "notes_on_the_results": {"notes": ["Aligned by the mean electrostatic potential, HSE06's valence-band top lies 0.91 eV below r²SCAN's, and its conduction-band bottom 0.31 eV above r²SCAN's, whose gap is 1.98 eV with the supercell's settings. Unless it is said below, a deep level stays put while those edges move, so its depth changes by that edge's shift.", "The level (+2/+1) isn't settled: at a charge of +1, no state was found that holds its electron, but with a calculated band mass of 0.27 free-electron masses that would be bound too tightly for a hydrogen-like model. It isn't known whether the defect can turn negative.", "At a charge of +2, it has 4 O at 1.90 Å.", "These energies put the crystal 47 meV per atom above its competing phases of other formulas, so it is taken as level with them, which narrows the chemical potentials' range or fixes them. From its element at 0 K, whatever else that would form, it costs 2.67 eV less.", "These further numbers aren't settled. With a calculated band mass of 0.27 free-electron masses, a hydrogen-like model would bind the electron at a charge of +1 by roughly 0.26 eV, though it doesn't hold for so tight an orbit.", "Whether a charge more negative than +1 is stable isn't known, since that turns on an energy that this method can't give.", "These numbers aren't settled, and are only for information. With the Fermi level at the valence-band top, the formation energy came out at 1.50 eV or less at a charge of +1 and 4.64 eV or less at 0. A bound isn't a run's energy, but that of the next charge with a weakly bound carrier added.", "O₂ is taken as no richer than at 1000 K and 1 bar, and all else is at 0 K. With the Fermi level less than 0.73 eV above the valence-band top its energy is below zero, so it would form until it had pushed the Fermi level back.", "The size correction reaches 1.5 eV, so the energy at a charge of +2 is less sure. Only its likeliest places were calculated, so a lower one may have been missed. Only the nearest neighbours are listed, so longer bonds may be left out. HSE06 often makes so wide a gap too narrow, by a few tenths of an eV or, in the widest, by over 2 eV, so levels may lie further from one edge or both than is given, and one just inside the true gap may be missed. The edges' error also passes into the formation energies of charged states, and of those with a shallow or localised carrier."], "on_the_method": {"known_error": "This sort of defect wasn't checked systematically, but donors' levels deeper than 0.1 eV were 0.4 eV from measured ones on average, and anion vacancies' 0.6 eV; formation energies were 0.5 eV off for Schottky and Frenkel pairs, nearly all in halides, and a like calculation of neutral oxygen vacancies was 0.8 eV off."}}, "run_times": {"this_property": ["Our DFT code, r²SCAN single point (6 atoms, 128 k-points): 6 s on 4 vCPUs (AMD EPYC).", "Our DFT code, HSE06 single point with band energies (6 atoms, 135 k-points, bands at 1 k-point): 20 s on 16 vCPUs (AMD EPYC).", "Our DFT code, r²SCAN single point with band energies (6 atoms, 243 k-points, bands at 4 k-points): 9 s on 4 vCPUs (AMD EPYC).", "Our DFT code, r²SCAN DFPT Γ-point phonons, permittivity and Born charges with their ground state (6 atoms, 192 k-points, further k-points of its own for the field's response): 48 s on 4 vCPUs (Intel Xeon 6975P-C).", "pydefect, finite-size charge corrections, 5 runs: 2 to 3 s each on 4 vCPUs (AMD EPYC), summing to 13 s.", "Its runs, timed or not, include those on the perfect crystal, and any on an element, but not those behind its hull of competing phases."]}}